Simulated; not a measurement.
{"formula": "Y3Ni4Ga4", "space_group": "I-43m", "property": "Bader charges", "method": {"name": "r²SCAN, with Bader's analysis of the density", "program": "our DFT code", "known_error": "In our tests on over 100 crystals, our DFT code's and VASP's mean charges of an element differed by 0.01 e in the median, and by about 0.3 e at most, in perchlorates, where our DFT code's match a calculation with all the electrons."}, "notes": ["A Bader charge is not an oxidation state: in a salt it's usually smaller, and in an alloy it also counts how the atoms share the space.", "Our own script averages the atoms' charges, and gives any maximum of the density on a bond between two like atoms of a non-metal or metalloid to those atoms.", "Electrons between the atoms, as in an electride, count as an atom's unless the density has a maximum there."], "caution": "The crystal's structure or ground state is in some doubt; see the notes after the results.", "structure": {"cell": {"a": 7.269}, "sites": [["Y", "6b", 0, 0.5, 0.5], ["Ni", "8c", 0.1225, 0.1225, 0.1225], ["Ga", "8c", 0.3032, 0.3032, 0.3032]], "relaxed_in": "r²SCAN", "starting_structure": "a calculated one from the Alexandria database"}, "values": {"mean_charges_e": {"Y": 1.59, "Ni": -0.66, "Ga": -0.53}, "mean_basin_volumes_Å3": {"Y": 16.8, "Ni": 15.2, "Ga": 20.2}}, "ground_state": {"method": "r²SCAN", "program": "our DFT code", "energy_above_hull_meV_per_atom": 51, "magnetic_order": "ferromagnetic"}, "notes_on_the_results": {"notes": ["The remaining notes are on the crystal's structure and ground state.", "Another structure of this formula, one from Alexandria in space group Immm, lies 7 meV per atom below the crystal.", "DFT often gives a metal weak moments that the real one lacks, so this one's may not be real."]}, "run_times": {"this_property": ["Our DFT code, r²SCAN single point with Bader charges (11 atoms, 8×8×8 k-mesh, spin-polarised): 2.7 min on 4 vCPUs (Intel Xeon)."]}}